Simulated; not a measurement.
{"series": "SH on the dangling bonds in a stack of HfO₂/SiO₂ on Si₀.₇₅Ge₀.₂₅(001)", "what_changes": "the site", "about": "These values are gathered from the members' own records, and the series may have further members that aren't given here. A pair of members is compared in the methods that have both. The methods disagree on it if two put it in opposite orders, each by more than any stated margin, and it's otherwise too close to tell if one is within that margin. Signs are counted likewise. A percentage is null where the mean size is within the margin. Agreement between methods doesn't show that they're right.", "quantities": [{"quantity": "the binding energy against the free atoms or radicals, in eV, with the Fermi level at mid-gap in Si₀.₇₅Ge₀.₂₅", "methods_and_checks": ["Plane-wave PAW DFT, with waves that fade out about a cutoff of 510 eV and end at 561, the one k-point (¼, ¼, ¼) and 0.01 eV of Gaussian smearing. The meta-GGA r²SCAN and the screened hybrid HSE06 each relaxed all the atoms, at a fixed lattice. The learned potential PET-MAD proposed the forms. Each defect is in its lowest held charge, and a group such as OH is whole unless a note says otherwise. A layer's band edges are calculated apart, in the same functional on a k-mesh, and lined up by the potential at its inner atoms. They are the bulk material's, and lack a thin layer's confinement, though a monolayer's are those of the lone sheet. A crystal's have r²SCAN's shift from spin–orbit coupling, which nothing else has, and a glass's lie in the tails of its bands. Against 10 measured activation energies of H₂'s reaction with dangling bonds and of the H's loss, with zero-point terms, HSE06 was 0.35 eV off on average (16% of their size). That missed our marks, but beat predicting no change between like cases. The others' mean misses were: HISS 0.36 eV (17%), r²SCAN 0.39 eV (18%). At the Si and Ge of a channel, its barriers counted from H₂ in the gas were on average 0.33 eV too low (21%), and its energies to free an H atom 0.48 eV too high (18%). Some of the measured barriers count from H₂ dissolved in the oxide, which could move that first error by 0.1 eV (6%) either way. Those are all in Si, SiGe, SiC or SiO₂, and no other material's, passivant's or step's energy was checked. r²SCAN's anharmonic X–H stretches were on average 2.6% from 12 measured ones, some of them on free surfaces. That failed our check, as it did no better between like cases than predicting no change. Against 10 measured levels of dangling bonds at Si and SiC under SiO₂, HSE06 was 0.58 eV off on average (28% of the gap). That failed our check, as it did no better between like cases than predicting no change. On Si its +1/0 levels were on average 0.31 eV too low (28%), and its 0/−1 levels 0.13 eV too high (12%). On SiC those of a C adatom over a second-layer C, which may not be the measured centre, were 2.01 eV too high (62%). Against 46 measured levels of main-group defects in bulk crystals, placed in the middle of such stacks' channels, HSE06 gave a value for 43, and was 0.13 eV off on average (7% of the gap). That missed our marks, but beat predicting no change between like cases. Against 24 measured levels of transition metals placed likewise, HSE06 was 0.18 eV off on average (13% of the gap). That passed our check. Against 9 measured levels in insulators, which are less surely assigned, HSE06 gave a value for 7, and was 0.54 eV off on average (8% of the insulator's calculated gap), mostly too low. That missed our marks, but beat predicting no change between like cases. Against 36 measured valence offsets at insulators, HSE06 was 0.73 eV off on average (36% of their size), mostly too low. That missed our marks, but beat predicting no change between like cases. HSE06's isotropic hyperfine couplings were a median of 22% from 9 measured ones. That missed our marks, but beat predicting no change between like cases. For HfO₂/SiO₂ on Si₀.₇₅Ge₀.₂₅(001), the HSE06 barrier for holes from amorphous HfO₂ into amorphous SiO₂, as a mean over its interfaces, is 0.54 eV (53%) under the median of 2 laboratories' measurements. "], "members": [{"member": "a dangling bond on Si, backed by one Ge, one O and one Si, at H102, 0.6 Å into the Si₀.₇₅Ge₀.₂₅ from interface 1, the upper (001) face of Si₀.₇₅Ge₀.₂₅ under SiO₂", "note": "The stack was built round an H atom at this site, so a larger passivant may have less room than one that was there as the insulator grew.", "HSE06": 2.73, "HISS": 2.8, "r²SCAN": 2.88}, {"member": "a dangling bond on Si, backed by two Ge and one O, at H114, 0.4 Å into the Si₀.₇₅Ge₀.₂₅ from interface 4, the lower (001) face of Si₀.₇₅Ge₀.₂₅ under SiO₂", "note": "The stack was built round an H atom at this site, so a larger passivant may have less room than one that was there as the insulator grew.", "HSE06": 3.46, "HISS": 3.52, "r²SCAN": 3.6}, {"member": "a dangling bond on Si, backed by two Ge and one Si, at H116, 0.6 Å into the Si₀.₇₅Ge₀.₂₅ from interface 4, the lower (001) face of Si₀.₇₅Ge₀.₂₅ under SiO₂", "note": "The stack was built round an H atom at this site, so a larger passivant may have less room than one that was there as the insulator grew.", "HSE06": 2.14, "HISS": 2.2, "r²SCAN": 2.31}, {"member": "a dangling bond on Si, backed by two Si and one Ge, at H104, 0.5 Å into the Si₀.₇₅Ge₀.₂₅ from interface 1, the upper (001) face of Si₀.₇₅Ge₀.₂₅ under SiO₂", "note": "The stack was built round an H atom at this site, so a larger passivant may have less room than one that was there as the insulator grew.", "HSE06": 3.19, "HISS": 3.24, "r²SCAN": 3.28}], "agreement": {"margin": 0.05, "all methods": {"on_each_member's_sign": {"agree": 4, "disagree": 0}, "on_each_pair's_order": {"agree": 6, "disagree": 0}}, "HISS against HSE06": {"on_each_member's_sign": {"agree": 4, "disagree": 0}, "on_each_pair's_order": {"agree": 6, "disagree": 0}, "mean_difference": 0.06, "mean_absolute_difference_as_percent_of_the_mean_size": 2.1, "mean_absolute_difference_in_changes_between_members_as_percent_of_their_mean_size": 1.4}, "r²SCAN against HSE06": {"on_each_member's_sign": {"agree": 4, "disagree": 0}, "on_each_pair's_order": {"agree": 6, "disagree": 0}, "mean_difference": 0.137, "mean_absolute_difference_as_percent_of_the_mean_size": 4.8, "mean_absolute_difference_in_changes_between_members_as_percent_of_their_mean_size": 5.7}}}, {"quantity": "the energy that passivation takes up, in eV, with atoms exchanged with their elements and the Fermi level at mid-gap in Si₀.₇₅Ge₀.₂₅", "methods_and_checks": ["Plane-wave PAW DFT, with waves that fade out about a cutoff of 510 eV and end at 561, the one k-point (¼, ¼, ¼) and 0.01 eV of Gaussian smearing. The meta-GGA r²SCAN and the screened hybrid HSE06 each relaxed all the atoms, at a fixed lattice. The learned potential PET-MAD proposed the forms. Each defect is in its lowest held charge, and a group such as OH is whole unless a note says otherwise. A layer's band edges are calculated apart, in the same functional on a k-mesh, and lined up by the potential at its inner atoms. They are the bulk material's, and lack a thin layer's confinement, though a monolayer's are those of the lone sheet. A crystal's have r²SCAN's shift from spin–orbit coupling, which nothing else has, and a glass's lie in the tails of its bands. Against 10 measured activation energies of H₂'s reaction with dangling bonds and of the H's loss, with zero-point terms, HSE06 was 0.35 eV off on average (16% of their size). That missed our marks, but beat predicting no change between like cases. The others' mean misses were: HISS 0.36 eV (17%), r²SCAN 0.39 eV (18%). At the Si and Ge of a channel, its barriers counted from H₂ in the gas were on average 0.33 eV too low (21%), and its energies to free an H atom 0.48 eV too high (18%). Some of the measured barriers count from H₂ dissolved in the oxide, which could move that first error by 0.1 eV (6%) either way. Those are all in Si, SiGe, SiC or SiO₂, and no other material's, passivant's or step's energy was checked. r²SCAN's anharmonic X–H stretches were on average 2.6% from 12 measured ones, some of them on free surfaces. That failed our check, as it did no better between like cases than predicting no change. Against 10 measured levels of dangling bonds at Si and SiC under SiO₂, HSE06 was 0.58 eV off on average (28% of the gap). That failed our check, as it did no better between like cases than predicting no change. On Si its +1/0 levels were on average 0.31 eV too low (28%), and its 0/−1 levels 0.13 eV too high (12%). On SiC those of a C adatom over a second-layer C, which may not be the measured centre, were 2.01 eV too high (62%). Against 46 measured levels of main-group defects in bulk crystals, placed in the middle of such stacks' channels, HSE06 gave a value for 43, and was 0.13 eV off on average (7% of the gap). That missed our marks, but beat predicting no change between like cases. Against 24 measured levels of transition metals placed likewise, HSE06 was 0.18 eV off on average (13% of the gap). That passed our check. Against 9 measured levels in insulators, which are less surely assigned, HSE06 gave a value for 7, and was 0.54 eV off on average (8% of the insulator's calculated gap), mostly too low. That missed our marks, but beat predicting no change between like cases. Against 36 measured valence offsets at insulators, HSE06 was 0.73 eV off on average (36% of their size), mostly too low. That missed our marks, but beat predicting no change between like cases. HSE06's isotropic hyperfine couplings were a median of 22% from 9 measured ones. That missed our marks, but beat predicting no change between like cases. For HfO₂/SiO₂ on Si₀.₇₅Ge₀.₂₅(001), the HSE06 barrier for holes from amorphous HfO₂ into amorphous SiO₂, as a mean over its interfaces, is 0.54 eV (53%) under the median of 2 laboratories' measurements. "], "members": [{"member": "a dangling bond on Si, backed by one Ge, one O and one Si, at H102, 0.6 Å into the Si₀.₇₅Ge₀.₂₅ from interface 1, the upper (001) face of Si₀.₇₅Ge₀.₂₅ under SiO₂", "note": "The stack was built round an H atom at this site, so a larger passivant may have less room than one that was there as the insulator grew.", "HSE06": -1.38, "HISS": -1.56, "r²SCAN": -1.44}, {"member": "a dangling bond on Si, backed by two Ge and one O, at H114, 0.4 Å into the Si₀.₇₅Ge₀.₂₅ from interface 4, the lower (001) face of Si₀.₇₅Ge₀.₂₅ under SiO₂", "note": "The stack was built round an H atom at this site, so a larger passivant may have less room than one that was there as the insulator grew.", "HSE06": -2.11, "HISS": -2.28, "r²SCAN": -2.16}, {"member": "a dangling bond on Si, backed by two Ge and one Si, at H116, 0.6 Å into the Si₀.₇₅Ge₀.₂₅ from interface 4, the lower (001) face of Si₀.₇₅Ge₀.₂₅ under SiO₂", "note": "The stack was built round an H atom at this site, so a larger passivant may have less room than one that was there as the insulator grew.", "HSE06": -0.79, "HISS": -0.97, "r²SCAN": -0.87}, {"member": "a dangling bond on Si, backed by two Si and one Ge, at H104, 0.5 Å into the Si₀.₇₅Ge₀.₂₅ from interface 1, the upper (001) face of Si₀.₇₅Ge₀.₂₅ under SiO₂", "note": "The stack was built round an H atom at this site, so a larger passivant may have less room than one that was there as the insulator grew.", "HSE06": -1.84, "HISS": -2.0, "r²SCAN": -1.84}], "agreement": {"margin": 0.05, "all methods": {"on_each_member's_sign": {"agree": 4, "disagree": 0}, "on_each_pair's_order": {"agree": 6, "disagree": 0}}, "HISS against HSE06": {"on_each_member's_sign": {"agree": 4, "disagree": 0}, "on_each_pair's_order": {"agree": 6, "disagree": 0}, "mean_difference": -0.172, "mean_absolute_difference_as_percent_of_the_mean_size": 11.3, "mean_absolute_difference_in_changes_between_members_as_percent_of_their_mean_size": 1.6}, "r²SCAN against HSE06": {"on_each_member's_sign": {"agree": 4, "disagree": 0}, "on_each_pair's_order": {"agree": 6, "disagree": 0}, "mean_difference": -0.0475, "mean_absolute_difference_as_percent_of_the_mean_size": 3.1, "mean_absolute_difference_in_changes_between_members_as_percent_of_their_mean_size": 5.7}}}]}